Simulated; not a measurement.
{"series": "Rh(cod)(Cp)* → Rh(cyclo[CH2CH2CHCHCH2CHCHCH])(Cp)* + H* (cod is 1,5-cyclooctadiene, C8H12) (Cp is cyclopentadienyl, C5H5) on Rh(111)", "what_changes": "the layer that covers the face", "about": "These values are gathered from the members' own records, and the series may have further members that aren't given here. A pair of members is compared in the methods that have both. The methods disagree on it if two put it in opposite orders, each by more than any stated margin, and it's otherwise too close to tell if one is within that margin. Signs are counted likewise. A percentage is null where the mean size is within the margin. Agreement between methods doesn't show that they're right.", "quantities": [{"quantity": "the top above the free molecule, in eV", "methods_and_checks": ["Plane-wave PAW DFT. rev-vdW-DF2 made the structures and vibrations, from starts that learned potentials proposed, and r²SCAN+rVV10, optB88-vdW and RPBE are single points on those structures. optB88-vdW is close kin to rev-vdW-DF2, so their agreement shows little. RPBE has no dispersion, so it binds large fragments too weakly, to the slab and to each other. A star marks what is adsorbed. Energies are electronic, with no zero-point energy unless they say so. PET-MAD ran with D3 dispersion. A covered cell keeps its whole layer, and no barrier to getting through that is counted. Against 15 barriers of small molecules on Ru, Rh, Ir and NiAl, derived from measurements (three are those of functionals that match molecular beams, one of them RPBE), the mean absolute error was 0.41 eV (46% of the mean size) in rev-vdW-DF2, 0.50 (55%) in r²SCAN+rVV10, 0.35 (39%) in optB88-vdW and 0.16 (18%) in RPBE. On average rev-vdW-DF2 put the 7 from the gas 0.56 eV (77%) too low, the 5 splittings on the surface 0.29 eV (31%) too low and the 3 recombinations 0.28 eV (22%) too high. In rev-vdW-DF2, 29 differences between them of over 0.2 eV (0.87 on average) were 58% off, and 86% had the right sign. So rev-vdW-DF2 missed our pass mark (0.2 eV and 25%, with differences under 50% off and 85% right in sign). RPBE met it. Trends between faces are barely tested. No measured case had a halogen, a precursor or a large ligand, or was on Mo or a silicide. That check is of clean faces. Among spectators only two values were checked, water's binding among O on Ru and CO's barrier to burning among O on Rh (with 0.44 of a layer, against the measured 0.5), and the mean absolute error was 0.18 eV (20% of the mean size) in rev-vdW-DF2, 0.33 (37%) in r²SCAN+rVV10, 0.18 (21%) in optB88-vdW and 0.27 (30%) in RPBE. These are too few for a pass."], "members": [{"member": "none", "rev-vdW-DF2": -0.71, "r²SCAN+rVV10": -1.05, "optB88-vdW": -0.73, "RPBE": 1.08}, {"member": "(Cp)*, 2 in the cell, or 1.3 a nm² (Cp is cyclopentadienyl, C5H5)", "note": "Its own record lists doubts.", "rev-vdW-DF2": -0.47, "r²SCAN+rVV10": -0.8, "optB88-vdW": -0.57, "RPBE": 1.44}, {"member": "NH*, 6 in the cell, or 3.8 a nm²", "note": "Its own record lists doubts.", "rev-vdW-DF2": -0.34, "r²SCAN+rVV10": -0.68, "optB88-vdW": -0.42, "RPBE": 1.42}, {"member": "H*, 8 in the cell, or 5.1 a nm²", "note": "Its own record lists doubts.", "rev-vdW-DF2": -0.66, "r²SCAN+rVV10": -1.03, "optB88-vdW": -0.69, "RPBE": 1.21}, {"member": "O*, 8 in the cell, or 5.1 a nm²", "note": "Its own record lists doubts.", "rev-vdW-DF2": -0.78, "r²SCAN+rVV10": -1.04, "optB88-vdW": -0.91, "RPBE": 0.77}, {"member": "NH*, 9 in the cell, or 5.7 a nm²", "rev-vdW-DF2": 0.31, "r²SCAN+rVV10": -0.05, "optB88-vdW": 0.24, "RPBE": 2.19}, {"member": "CO*, 12 in the cell, or 7.6 a nm²", "note": "Its own record lists doubts.", "rev-vdW-DF2": -1.38, "r²SCAN+rVV10": -1.67, "optB88-vdW": -1.55, "RPBE": 0.81}, {"member": "O*, 12 in the cell, or 7.6 a nm²", "note": "Its own record lists doubts. ", "rev-vdW-DF2": -0.54, "r²SCAN+rVV10": -0.75, "optB88-vdW": -0.71, "RPBE": 0.92}, {"member": "H*, 16 in the cell, or 10.2 a nm²", "note": "Its own record lists doubts.", "rev-vdW-DF2": -0.57, "r²SCAN+rVV10": -0.9, "optB88-vdW": -0.63, "RPBE": 1.11}], "agreement": {"margin": 0.05, "all methods but RPBE": {"on_each_member's_sign": {"agree": 8, "disagree": 0, "too_close_to_tell": 1}, "on_each_pair's_order": {"agree": 29, "disagree": 1, "too_close_to_tell": 6}}, "all methods": {"on_each_member's_sign": {"agree": 0, "disagree": 8, "too_close_to_tell": 1}, "on_each_pair's_order": {"agree": 25, "disagree": 4, "too_close_to_tell": 7}}, "r²SCAN+rVV10 against rev-vdW-DF2": {"on_each_member's_sign": {"agree": 8, "disagree": 0, "too_close_to_tell": 1}, "on_each_pair's_order": {"agree": 31, "disagree": 0, "too_close_to_tell": 5}, "mean_difference": -0.314, "mean_absolute_difference_as_percent_of_the_mean_size": 49.1, "mean_absolute_difference_in_changes_between_members_as_percent_of_their_mean_size": 12.1}, "optB88-vdW against rev-vdW-DF2": {"on_each_member's_sign": {"agree": 9, "disagree": 0}, "on_each_pair's_order": {"agree": 32, "disagree": 0, "too_close_to_tell": 4}, "mean_difference": -0.0922, "mean_absolute_difference_as_percent_of_the_mean_size": 14.4, "mean_absolute_difference_in_changes_between_members_as_percent_of_their_mean_size": 13.7}, "RPBE against rev-vdW-DF2": {"on_each_member's_sign": {"agree": 1, "disagree": 8}, "on_each_pair's_order": {"agree": 28, "disagree": 3, "too_close_to_tell": 5}, "mean_difference": 1.79, "mean_absolute_difference_as_percent_of_the_mean_size": 279.3, "mean_absolute_difference_in_changes_between_members_as_percent_of_their_mean_size": 52.0}}}]}